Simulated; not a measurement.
{"material": "amorphous Hf₂Si₂O₅N₂", "defect": "Ga in place of Si", "method": "These results are calculated by density functional theory, in the hybrid HSE06 unless a key names another functional. The film is modelled by 6 periodic cells, with no surface, which were chosen from 12 for a low energy, a wide gap and few dangling bonds. First the learned potential PET-MAD-S 1.6 quenched them from the melt at about 70 K/ps, with springs to keep hot anions from pairing. r²SCAN then aged each by keeping whichever of over 100 local disturbances lowered it, and r²SCAN+rVV10 relaxed it to zero stress. Plain r²SCAN then relaxed its atoms once more. Each site is a random Si atom of a cell. The film only relaxes about the defect, and isn't melted or annealed with it, so an impurity that was there during growth may be bonded otherwise. Our plane-wave PAW DFT code relaxed each charge at fixed volume and spin, first in r²SCAN (500 eV) from distorted starts and from the neighbouring charges' structures, and then in HSE06 (450 eV) from the best of those, at Γ. Spin–orbit coupling and zero-point motion are left out. Charged cells have Kumagai and Oba's correction, and vertical levels that of Gake et al., both in our own code, with the film's dielectric constants from perturbation theory in r²SCAN, at Γ in one to three of its cells.", "known_error": "In our tests, mostly on vacancies, H and main-group guests in oxides and nitrides, a site's thermodynamic level in HSE06 moved by 0.05 eV in VASP at the same structures (root mean square), by 0.2 in a cell four times as large, and by 0.2 with 60% more starts, which moved a mean of six sites by 0.1. Most hardly moved, and a few by 1 eV or more. Those starts moved HSE06's vertical levels by 0.4 eV, and formation energies in both HSE06 and r²SCAN by 0.2, apart from two sites in Si₃N₄. Where we compared them, HSE06's gaps of such cells lay from about 1.5 eV under measured ones (SiO₂ and AlN) to about 1 over (Nb₂O₅), so whether a level near an edge is in a real film's gap isn't settled.", "check_against_measurements": "We found no measured level of an identified defect in an amorphous nitride. In HSE06, eleven vertical levels in amorphous oxides were 0.9 eV from measured absorption, photoemission and detrapping energies (root mean square), which misses our bar of 0.6, though an absorption also has the attraction that these leave out. The error in a change was 1.2 eV, against 2.1 for predicting none. HSE06's thermodynamic levels in two silicate glasses failed against redox potentials in melts: under 80% of pairs were in order, and changes were worse than predicting none. A melt compensates each charge and these cells don't, and the errors follow the defect's charge, by about 1 eV for each unit.", "definitions": "A level is the Fermi level at which two relaxed charges are equal in energy, whatever barrier lies between them. A vertical level keeps the atoms of its first charge, and has no attraction between electron and hole. Each method's edges are its own highest filled and lowest empty levels of the same cell with nothing added. They can be tail states, and they and the film's own traps can lie on the miscoordinated atoms that a fast quench leaves. U is the level at which a charge gains an electron less that at which it loses one. It is given only at sites where every carrier is on or beside the defect, and the spin on the Ga changes in both steps with no bond between anions made or broken, so its mean needn't be the difference of the mean levels. A carrier counts as spread if under about half of it lies in a sphere of 15 atoms' volume. So small a cell can't hold a shallow, hydrogen-like state. A state with no unpaired electron is spin-restricted. Each method has its own state of each charge, which is the lowest that it found, except that one with a spread carrier has to be 0.7 eV lower to count, and one with a carrier trapped elsewhere 0.5 eV. Charges that weren't tried can be lower, as the film itself can trap further carriers. A bond is any contact within 0.45 Å of the covalent radii's sum that no third atom bridges at over 80°. Formation energies have the Fermi level at the method's own valence edge, and exchange atoms with α-Ga and Si. They leave out what the glass itself gained, where undoing the defect shows a gain. If the Ga held all the change, its formal valence would be the charge plus 4. An atom's spin or share is that in its Voronoi cell.", "charges_tried": ["0", "−1", "−2", "−3"], "site": "6 of 6", "place_angstrom": [10.78, 8.97, 1.37], "bonds_of_the_Si_that_was_there_in_r2scan": "O at 1.65, O at 1.67, N at 1.67, N at 1.74 Å", "the_host_cells_atoms_by_number_of_bonds_in_r2scan": {"Hf": {"5": 5, "6": 11, "7": 4}, "N": {"3": 12, "4": 8}, "O": {"2": 18, "3": 31, "4": 1}, "Si": {"4": 18, "5": 2}}, "structure_before_relaxing_made_from_the_r2scan_host": {"lattice_angstrom": [[11.024, -0.077, -0.093], [-0.079, 11.324, 0.432], [-0.09, 0.417, 10.899]], "positions_angstrom": {"Hf1": [6.09, 1.53, 8.98], "Hf2": [8.43, 10.49, 3.09], "Hf3": [1.58, 3.59, 2.9], "Hf4": [5.06, 10.51, 1.46], "Hf5": [4.3, 9.34, 9.01], "Hf6": [10.62, 0.95, 1.78], "Hf7": [9.83, 2.17, 5.11], "Hf8": [8.04, 10.81, 10.85], "Hf9": [10.64, 4.67, 10.72], "Hf10": [9.04, 4.27, 2.69], "Hf11": [8.97, 3.08, 8.25], "Hf12": [4.2, 6.08, 1.06], "Hf13": [1.22, 7.35, 8.74], "Hf14": [5.39, 2.86, 1.69], "Hf15": [4.66, 0.62, 5.71], "Hf16": [7.58, 7.58, 1.77], "Hf17": [5.88, 6.02, 4.32], "Hf18": [6.83, 9.03, 6.54], "Hf19": [0.62, 0.16, 7.28], "Hf20": [3.32, 4.26, 9.53], "N21": [4.47, 4.18, 0.36], "N22": [9.35, 8.42, 0.52], "N23": [6.38, 4.64, 5.89], "N24": [2.34, 3.89, 4.8], "N25": [6.11, 8.58, 8.34], "N26": [2.77, 8.55, 7.94], "N27": [10.35, 4.59, 8.78], "N28": [3.22, 1.87, 6.71], "N29": [10.28, 10.21, 2.36], "N30": [0.1, 7.03, 10.56], "N31": [4.55, 11.36, 8.29], "N32": [3.53, 11.46, 4.35], "N33": [8.59, 0.63, 0.89], "N34": [2.95, 11.33, 1.57], "N35": [6.99, 7.4, 5.27], "N36": [7.08, 9.57, 1.71], "N37": [0.62, 6.29, 7.1], "N38": [1.99, 0.59, 9.16], "N39": [8.11, 6.02, 3.23], "N40": [8.09, 1.12, 8.86], "O41": [8.86, 3.36, 10.31], "O42": [8.59, 8.53, 3.56], "O43": [5.82, 3.94, 3.45], "O44": [9.76, 11.42, 6.86], "O45": [5.31, 10.02, 5.45], "O46": [4.89, 7.45, 10.23], "O47": [0.99, 9.53, 0.45], "O48": [0.25, 1.16, 10.98], "O49": [2.34, 5.95, 9.48], "O50": [0.98, 5.07, 1.56], "O51": [7.14, -0.26, 6.49], "O52": [7.63, 3.17, 1.69], "O53": [4.08, 6.22, 5.09], "O54": [8.42, 1.95, 6.56], "O55": [4.57, 9.25, 2.95], "O56": [1.57, 3.82, 7.44], "O57": [10.68, 3.61, 3.78], "O58": [8.69, 10.21, 8.87], "O59": [9.91, 6.76, 5.06], "O60": [10.83, 1.75, 8.39], "O61": [9.41, 0.84, 3.57], "O62": [9.27, 7.57, 8.9], "O63": [6.63, 5.94, 8.47], "O64": [1.45, 6.4, 4.51], "O65": [0.75, 8.58, 5.9], "O66": [3.11, 8.83, 5.13], "O67": [4.48, 4.62, 7.97], "O68": [5.93, 1.95, 5.16], "O69": [1.47, 3.31, 10.19], "O70": [11.08, 9.4, 8.26], "O71": [7.42, 7.37, 10.6], "O72": [0.76, 1.85, 5.85], "O73": [6.83, 3.38, 8.17], "O74": [10.47, 2.99, 1.45], "O75": [3.44, 2.48, 2.37], "O76": [6.36, 2.54, 10.73], "O77": [8.83, 8.86, 6.69], "O78": [1.34, 1.47, 2.88], "O79": [6.04, 11.15, 10.55], "O80": [9.16, 5.91, 11.56], "O81": [8.17, 3.26, 4.29], "O82": [3.55, 10.05, 10.79], "O83": [10.08, 3.82, 6.45], "O84": [5.72, 6.71, 2.21], "O85": [4.07, 2.23, 9.29], "O86": [0.35, 7.68, 2.18], "O87": [5.6, 0.86, 1.91], "O88": [3.16, 5.25, 2.84], "O89": [2.58, 7.16, 0.89], "O90": [2.0, 10.73, 6.64], "Si91": [8.4, 0.37, 7.3], "Si92": [9.38, 7.33, 10.55], "Si93": [3.4, 1.16, 8.24], "Si94": [4.08, 9.84, 4.34], "Si95": [0.16, 4.71, 7.44], "Si96": [0.42, 7.02, 5.6], "Si97": [2.19, 9.13, 6.43], "Si98": [6.04, 4.7, 7.55], "Si99": [2.03, 2.91, 6.14], "Si100": [2.28, 10.51, 0.27], "Si101": [2.82, 5.51, 4.44], "Si102": [0.88, 1.87, 9.71], "Si103": [1.08, 6.67, 1.13], "Si104": [9.5, 8.98, 8.13], "Si105": [6.31, 7.25, 9.37], "Si106": [2.92, 0.9, 2.57], "Si107": [7.98, 2.14, 0.44], "Si108": [8.48, 7.16, 4.46], "Si109": [6.6, 3.36, 4.82], "Ga110": [10.78, 8.97, 1.37]}}, "gap_in_hse06_ev": 4.27, "gap_in_r2scan_ev": 3.34, "levels": [{"charges": "0/−1", "above_valence_edge_in_hse06_ev": 0.97, "below_conduction_edge_in_hse06_ev": 3.31, "above_valence_edge_in_r2scan_ev": 0.38, "notes_on_hse06": ["Here the spin changes on the atoms beside the Ga, and hardly on the Ga itself."]}, {"charges": "−1/−2", "above_valence_edge_in_hse06_ev": 3.94, "below_conduction_edge_in_hse06_ev": 0.33, "above_valence_edge_in_r2scan_ev": 3.29, "notes_on_hse06": ["Here a carrier lies mainly on the film's atoms beyond the defect's first neighbours at charge −2, in a trap that the film has anyway or that the defect made."]}, {"charges": "−2/−3", "above_valence_edge_in_hse06_ev": 4.37, "below_conduction_edge_in_hse06_ev": -0.1, "above_valence_edge_in_r2scan_ev": 3.63, "notes_on_hse06": ["Here it lies above the conduction edge, so charge −3 is at best metastable.", "Here a carrier lies mainly on the film's atoms beyond the defect's first neighbours at charge −2, in a trap that the film has anyway or that the defect made."]}], "vertical_levels": [{"from_charge": "0", "to_charge": "−1", "above_valence_edge_in_hse06_ev": 2.35, "below_conduction_edge_in_hse06_ev": 1.93}, {"from_charge": "−3", "to_charge": "−2", "above_valence_edge_in_hse06_ev": 1.25, "below_conduction_edge_in_hse06_ev": 3.02}], "states_in_hse06": [{"charge": "0", "unpaired_electrons": 1, "carriers": "on or beside the defect", "lowest_of_the_charges_tried_at_fermi_levels": "below 0.97 eV", "formation_energy_in_r2scan_ev": 4.19, "bonds_of_the_added_Ga": "O at 1.82, O at 1.84, N at 1.86, N at 1.92 Å", "atoms_with_most_spin": [{"atom": "N29", "spin": 0.82, "from_the_added_atom_angstrom": 1.9, "bonds": "Ga at 1.86, Hf at 2.08, Hf at 2.13 Å"}], "other_minima": [{"uncorrected_energy_over_this_in_hse06_ev": -0.1, "unpaired_electrons": 1, "carriers": "some trapped elsewhere in the film"}, {"uncorrected_energy_over_this_in_hse06_ev": 0.29, "unpaired_electrons": 1, "carriers": "some trapped elsewhere in the film"}], "unpaired_electrons_tried_in_either_method": [1], "starts": {"HSE06": 3, "r²SCAN": 11}, "largest_force_ev_per_angstrom": 0.043, "relaxed_positions_of_atoms_that_moved_over_0.15_angstrom": {"Hf2": [8.19, 10.63, 3.12], "Hf16": [7.48, 7.54, 1.63], "N22": [9.2, 8.36, 0.49], "N29": [10.13, 10.29, 2.45], "N39": [8.17, 6.23, 3.16], "O42": [8.57, 8.9, 3.97], "O46": [4.74, 7.42, 10.14], "O50": [1.07, 4.95, 1.46], "O71": [7.18, 7.25, 10.64], "O86": [0.32, 7.42, 2.3], "O87": [5.74, 0.83, 1.98], "Si108": [8.48, 7.33, 4.47]}}, {"charge": "−1", "unpaired_electrons": 0, "lowest_of_the_charges_tried_at_fermi_levels": "above 0.97 eV and below 3.94 eV", "formation_energy_in_r2scan_ev": 4.56, "correction_included_in_hse06_ev": 0.08, "bonds_of_the_added_Ga": "O at 1.80, N at 1.82, O at 1.89, N at 1.93 Å", "unpaired_electrons_tried_in_either_method": [0], "starts": {"HSE06": 1, "r²SCAN": 9}, "largest_force_ev_per_angstrom": 0.033, "relaxed_positions_of_atoms_that_moved_over_0.15_angstrom": {"Hf2": [7.94, 11.1, 3.03], "Hf6": [10.55, 1.06, 1.68], "Hf7": [9.92, 2.5, 4.97], "Hf8": [8.28, 10.78, 11.09], "Hf9": [11.3, 4.91, 10.74], "Hf10": [9.07, 4.51, 2.5], "Hf12": [3.83, 5.93, 1.23], "Hf16": [7.21, 7.54, 1.63], "Hf17": [5.67, 6.08, 4.36], "Hf19": [0.52, 0.07, 7.35], "N22": [9.09, 8.17, 0.84], "N27": [10.52, 4.44, 8.96], "N29": [9.69, 10.52, 2.01], "N30": [0.39, 7.4, 10.81], "N33": [8.5, 0.98, 0.89], "N34": [3.1, 11.46, 1.56], "N35": [6.9, 7.52, 5.13], "N36": [7.04, 9.6, 1.86], "N37": [0.51, 6.33, 7.23], "N39": [8.15, 6.26, 3.06], "N40": [8.15, 1.08, 8.7], "O41": [8.51, 3.54, 10.12], "O42": [8.88, 8.81, 3.9], "O44": [9.67, 11.19, 7.02], "O46": [4.52, 7.35, 10.02], "O47": [1.3, 9.53, 0.4], "O49": [2.07, 5.79, 9.56], "O50": [1.92, 4.76, 1.24], "O52": [7.55, 3.45, 1.59], "O53": [3.98, 6.21, 5.36], "O54": [8.54, 2.02, 6.39], "O57": [10.7, 3.85, 3.62], "O58": [8.72, 9.95, 9.33], "O59": [9.78, 6.68, 5.11], "O61": [9.46, 1.07, 3.57], "O62": [9.37, 7.41, 9.22], "O64": [1.34, 6.32, 4.69], "O69": [1.67, 3.21, 10.15], "O70": [11.04, 9.27, 8.37], "O71": [6.93, 7.2, 10.71], "O74": [10.72, 3.15, 1.26], "O76": [6.17, 2.51, 10.81], "O77": [8.71, 8.65, 7.02], "O79": [6.23, 11.19, 10.68], "O80": [9.54, 5.88, 11.58], "O81": [8.2, 3.48, 4.19], "O82": [3.77, 10.22, 10.75], "O84": [5.43, 6.61, 2.3], "O86": [0.6, 8.02, 2.49], "O87": [6.08, 0.75, 2.2], "O88": [3.2, 5.32, 3.11], "O89": [2.82, 7.58, 1.09], "O90": [1.82, 10.71, 6.6], "Si91": [8.36, 0.53, 7.1], "Si92": [9.7, 7.37, 10.83], "Si95": [0.23, 4.7, 7.58], "Si96": [0.26, 6.98, 5.7], "Si100": [2.47, 10.63, 0.24], "Si101": [2.73, 5.48, 4.67], "Si103": [1.29, 8.0, 1.04], "Si104": [9.43, 8.84, 8.44], "Si105": [6.04, 7.14, 9.37], "Si107": [7.82, 2.39, 0.36], "Si108": [8.44, 7.31, 4.41], "Ga110": [10.03, 8.78, 2.41]}}, {"charge": "−2", "unpaired_electrons": 1, "carriers": "some trapped elsewhere in the film", "lowest_of_the_charges_tried_at_fermi_levels": "above 3.94 eV", "formation_energy_in_r2scan_ev": 7.86, "correction_included_in_hse06_ev": 0.45, "bonds_of_the_added_Ga": "N at 1.83, O at 1.84, O at 1.87, N at 1.94 Å", "shortest_new_or_shortened_unbridged_contacts_between_the_films_cations": ["Hf2–Hf18 at 3.78 Å"], "atoms_with_most_spin": [{"atom": "Hf2", "spin": 0.47, "from_the_added_atom_angstrom": 3.3, "bonds": "N at 2.03, O at 2.06, N at 2.17, O at 2.21, N at 2.36, Hf at 3.78 Å"}, {"atom": "Hf18", "spin": 0.17, "from_the_added_atom_angstrom": 6.3, "bonds": "O at 2.00, N at 2.06, O at 2.08, N at 2.09, O at 2.13, Hf at 3.78 Å"}], "other_minima": [{"uncorrected_energy_over_this_in_hse06_ev": 0.24, "unpaired_electrons": 1}], "unpaired_electrons_tried_in_either_method": [1], "starts": {"HSE06": 2, "r²SCAN": 20}, "largest_force_ev_per_angstrom": 0.029, "relaxed_positions_of_atoms_that_moved_over_0.15_angstrom": {"Hf18": [6.89, 9.15, 6.43], "N29": [10.33, 10.28, 2.68], "O42": [8.67, 8.4, 3.38], "O45": [5.16, 10.06, 5.59], "O50": [1.12, 4.98, 1.39], "O51": [7.11, -0.21, 6.69], "O86": [0.39, 7.41, 2.3], "Ga110": [10.81, 8.94, 1.53]}}, {"charge": "−3", "unpaired_electrons": 0, "carriers": "on or beside the defect", "formation_energy_in_r2scan_ev": 11.49, "correction_included_in_hse06_ev": 0.9, "bonds_of_the_added_Ga": "N at 1.86, O at 1.92, N at 2.07, Si at 2.57 Å", "other_minima": [{"uncorrected_energy_over_this_in_hse06_ev": -0.07, "unpaired_electrons": 2, "carriers": "some trapped elsewhere in the film"}, {"uncorrected_energy_over_this_in_hse06_ev": 0.28, "unpaired_electrons": 0}], "unpaired_electrons_tried_in_either_method": [0, 2], "starts": {"HSE06": 3, "r²SCAN": 21}, "largest_force_ev_per_angstrom": 0.01, "relaxed_positions_of_atoms_that_moved_over_0.15_angstrom": {"Hf4": [5.22, 10.45, 1.57], "Hf5": [4.09, 9.38, 9.08], "Hf6": [10.68, 0.9, 1.65], "Hf13": [1.38, 7.56, 8.8], "Hf18": [6.74, 8.98, 6.65], "N25": [5.99, 8.65, 8.47], "N26": [2.87, 8.48, 7.64], "N28": [3.39, 1.97, 6.58], "N29": [10.33, 10.27, 2.54], "N34": [2.98, 10.92, 1.66], "N38": [1.87, 0.83, 8.69], "O42": [8.54, 8.6, 3.71], "O45": [5.12, 9.92, 5.7], "O46": [4.61, 7.25, 10.06], "O47": [2.2, 8.93, -0.92], "O48": [0.29, 1.01, 10.87], "O50": [1.14, 4.92, 1.4], "O55": [4.95, 9.25, 3.16], "O60": [10.63, 1.77, 8.41], "O62": [9.19, 7.56, 9.06], "O64": [1.41, 6.3, 4.63], "O66": [2.96, 8.84, 4.84], "O71": [7.04, 7.35, 10.75], "O75": [3.43, 2.33, 2.2], "O77": [8.73, 8.75, 6.79], "O82": [4.03, 9.64, 11.21], "O86": [0.22, 7.29, 2.36], "O89": [2.58, 7.22, 1.17], "Si92": [9.6, 7.37, 10.64], "Si93": [3.38, 1.26, 8.13], "Si97": [2.18, 9.09, 6.24], "Si100": [2.43, 9.5, 0.69], "Si103": [1.1, 6.57, 1.24], "Si105": [6.14, 7.25, 9.4], "Si106": [2.95, 0.73, 2.49], "Ga110": [11.1, 8.96, 1.49]}}]}